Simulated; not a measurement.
{"formula": "CaAg2O4", "space_group": "I4_1/a", "property": "point defect", "of": {"defect": "interstitial O"}, "method": {"name": "r²SCAN supercell at one k-point, searched from several starting structures in PBEsol, relaxed in VASP, given its energies by single points in our DFT code, corrected for its size, and set against HSE06's band edges", "program": "VASP 6.6.1 for the supercells' structures, with our DFT code for their energies, our DFT code for the band edges and the permittivity, and pydefect 0.10.1 for the correction", "known_error": "This sort of defect wasn't checked systematically, but donors' levels deeper than 0.1 eV were 0.4 eV from measured ones on average, and anion vacancies' 0.6 eV; formation energies were 0.5 eV off for Schottky and Frenkel pairs, nearly all in halides, and a like calculation of neutral oxygen vacancies was 0.8 eV off. All those tests but the oxygen vacancies' had VASP's energies for the supercells, and not our DFT code's. The cells weren't relaxed again in our DFT code, which would usually change the energies only slightly. A capture's relaxation and emission peak are more sensitive to that."}, "notes": ["Charges from +2 to −2 were calculated, in a supercell of 70 atoms whose images lie 10.1 Å apart. There, at one mean-value k-point, away from Γ, VASP relaxed 20 defect structures with PBEsol, and then, with r²SCAN, the best at each charge that the defect held. A relaxation stops, often at its first step in the second functional, once it is predicted to gain under 4 meV more in the first or 8 meV in the second, and that gain is counted. One that runs out of steps may have up to 50 meV left. The size correction (after Kumagai and Oba) uses a static permittivity of 10.5 to 13.5 by axis.", "The remaining notes are on the crystal's structure and ground state.", "In our tests on oxides and fluorides of Cu or Ag that is beyond divalent, the gap in r²SCAN was typically 45 to 65% narrower than HSE06's, which may itself be too wide."], "caution": "Some of these results are doubtful; see the notes after them.", "values": {"host_band_gap_eV": 2.48, "stable_charges": [1, 0], "transition_levels": [{"charges": "+1/0", "above_valence_band_eV": 0.89, "below_conduction_band_eV": 1.59}], "formation_energy_with_fermi_level_at_valence_band_top_eV": {"+1": 1.0, "0": 1.89}, "formation_energy_with_fermi_level_in_mid_gap_eV": 1.89, "growth_for_these_energies": {"chemical_potentials_from_elements_at_0_K_eV": {"O": -0.4}, "in_equilibrium_with": ["solid CaAgO₂ (structure by analogy)", "solid Ag₃O from the Materials Project"]}, "unpaired_electrons": {"+1": 1, "0": 0}, "capture_of_a_carrier": {"charge_before": 1, "captures": "electron", "zero_phonon_line_eV": 1.59, "relaxation_energy_eV": 0.2, "mean_phonon_energy_meV": 52, "huang_rhys_factor": null, "classical_barrier_to_nonradiative_capture_eV": null, "emission_peak_if_radiative_eV": 1.4, "emission_width_at_300_K_eV": 0.27}}, "structure": {"origin_choice": 2, "cell": {"a": 5.939, "c": 10.056}, "sites": [["Ag", "8c", 0, 0, 0], ["Ca", "4b", 0, 0.25, 0.625], ["O", "16f", 0.1488, 0.0456, 0.8233]], "relaxed_in": "r²SCAN", "starting_structure": "a calculated one from the Materials Project"}, "ground_state": {"method": "r²SCAN", "program": "our DFT code", "energy_above_hull_meV_per_atom": 0, "magnetic_order": "none"}, "notes_on_the_results": {"notes": ["Aligned by the mean electrostatic potential, HSE06's valence-band top lies 0.92 eV below r²SCAN's, and its conduction-band bottom 0.26 eV above r²SCAN's, whose gap is 1.30 eV with the supercell's settings. Unless it is said below, a deep level stays put while those edges move, so its depth changes by that edge's shift.", "The formation energies and levels are from single points in our DFT code with r²SCAN, at the same k-point, on the structures that VASP relaxed: the perfect cell's and the defect's at charges of +2, +1, 0 and −2. The elements' energies are our DFT code's too, as the chemical potentials are. The structures, the spins, the orbitals that decide which states count and the relaxation that follows a capture are VASP's. So are r²SCAN's own gap and band edges above.", "At a charge of 0, it has 1 O at 1.38 Å. At a charge of +1, with one unpaired electron and 45% of the atoms' spin on two O, it has 1 O at 1.36 Å.", "By these energies the crystal can't form from O₂ at 1000 K and 1 bar (−1.10 eV for O), so the growth that needs the least of that gas is taken, whether or not it is the best. From its element at 0 K, whatever else that would form, it costs 0.40 eV less.", "At a charge of +1 the defect can capture an electron from the conduction-band bottom, which frees 1.59 eV. The atoms then move, by 1.2 amu^½ Å in mass-weighted distance, and give 0.20 eV to phonons, so the emission peaks at 1.40 eV. Of that relaxation, 0.08 eV is the correction for the cell's size, mostly for the ions' polarisation beyond it. The motion and its forces are only those within the cell. By the forces that set off that motion, the phonons' mean energy is 52 meV. That makes the band 0.24 eV wide at half its height in the cold, and 0.27 eV at 300 K. The classical barrier to capture and the Huang–Rhys factor are too sensitive to the small forces that were left on the initial structure to be given. Any error in HSE06's gap passes into these energies. Stiff modes rule the phonons' mean energy, so a Huang–Rhys factor made from it would be a lower bound. In our tests in GaN, this method's emission peaks were 0.15 to 0.9 eV too low.", "With the Fermi level at the valence-band top, the formation energy is 2.30 eV at a charge of +2 and 10.37 eV at −2. By these runs those charges are never stable, and in a larger cell the defect may not keep them.", "The level (+1/0) lies inside r²SCAN's own valence band, and would leave the gap if it moved with that edge to HSE06's. Each charge's spin was chosen at a k-point that splits degenerate levels, and in PBEsol unless another came close there, so a higher one may be the true one. Only its likeliest places were calculated, so a lower one may have been missed. Only the nearest neighbours are listed, so longer bonds may be left out. HSE06 often makes so wide a gap too narrow, by a few tenths of an eV or, in the widest, by over 2 eV, so levels may lie further from one edge or both than is given, and one just inside the true gap may be missed. The edges' error also passes into the formation energies of charged states, and of those with a shallow or localised carrier.", "The remaining notes are on the crystal's structure and ground state.", "Learned potentials relaxed some other structures of this formula and put them higher, and DFT didn't calculate them, so one may still be lower."]}, "run_times": {"this_property": ["Our DFT code, r²SCAN single point (14 atoms, 4×4×4 k-mesh): 6 s on 4 vCPUs (Intel Xeon Platinum 8488C).", "Our DFT code, HSE06 single point with band energies (14 atoms, 5×5×5 k-mesh, bands at 2 k-points): 89 s on 16 vCPUs (Intel Xeon).", "Our DFT code, r²SCAN single point with band energies (14 atoms, 5×5×5 k-mesh, bands at 4 k-points): 15 s on 4 vCPUs (Intel Xeon).", "Our DFT code, r²SCAN DFPT Γ-point phonons, permittivity and Born charges with their ground state (14 atoms, 128 k-points, further k-points of its own for the field's response): 41 s on 16 vCPUs (AMD EPYC).", "pydefect, finite-size charge corrections, 16 runs: 2 to 3 s each on 4 vCPUs (AMD EPYC), summing to 41 s.", "Our DFT code, r²SCAN single point, 5 runs (1 k-point): from 19 s (70 atoms) to 93 s (71 atoms) on 4 vCPUs (Intel Xeon), summing to 4.8 min.", "Its runs, timed or not, include those on the perfect crystal, and any on an element, but not those behind its hull of competing phases."]}}